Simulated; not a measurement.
{"formula": "Ti8InBi2", "space_group": "C2/m", "property": "Bader charges", "method": {"name": "r²SCAN, with Bader's analysis of the density", "program": "our DFT code", "known_error": "In our tests on over 100 crystals, our DFT code's and VASP's mean charges of an element differed by 0.01 e in the median, and by about 0.3 e at most, in perchlorates, where our DFT code's match a calculation with all the electrons."}, "notes": ["Sites are numbered by element in the order of the structure's list, and are given only where an element's atoms differ by 0.05 e or more.", "A Bader charge is not an oxidation state: in a salt it's usually smaller, and in an alloy it also counts how the atoms share the space.", "Our own script averages the atoms' charges, and gives any maximum of the density on a bond between two like atoms of a non-metal or metalloid to those atoms.", "Electrons between the atoms, as in an electride, count as an atom's unless the density has a maximum there.", "The values leave out spin–orbit coupling.", "The remaining notes are on the crystal's structure and ground state.", "r²SCAN can give a metal moments that are too large, or that the real one lacks, and can choose the wrong order."], "structure": {"cell": {"a": 14.121, "b": 4.703, "c": 7.251, "beta": 119.52}, "sites": [["Ti", "4i", 0.0863, 0, 0.4464], ["Ti", "4i", 0.18, 0, 0.8933], ["Ti", "4i", 0.3557, 0, 0.8129], ["Ti", "4i", 0.4678, 0, 0.2567], ["In", "2a", 0, 0, 0], ["Bi", "4i", 0.2915, 0, 0.3533]], "relaxed_in": "r²SCAN", "starting_structure": "a calculated one from the Alexandria database"}, "values": {"mean_charges_e": {"Ti": 0.5, "In": -1.21, "Bi": -1.41}, "charges_of_unlike_sites_e": {"Ti1": 0.45, "Ti2": 0.58, "Ti3": 0.51, "Ti4": 0.47}, "mean_basin_volumes_Å3": {"Ti": 15.5, "In": 26.0, "Bi": 29.9}}, "ground_state": {"method": "r²SCAN", "program": "our DFT code", "energy_above_hull_meV_per_atom": 36, "magnetic_order": "antiferromagnetic"}, "run_times": {"this_property": ["Our DFT code, r²SCAN single point with Bader charges (22 atoms, 210 k-points, spin-polarised): 83 s on 16 vCPUs (AMD EPYC)."]}}